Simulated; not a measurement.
{"formula": "PtCu2", "space_group": "I4_1/amd", "property": "Bader charges", "method": {"name": "r²SCAN, with Bader's analysis of the density", "program": "our DFT code", "known_error": "In our tests on over 100 crystals, our DFT code's and VASP's mean charges of an element differed by 0.01 e in the median, and by about 0.3 e at most, in perchlorates, where our DFT code's match a calculation with all the electrons."}, "notes": ["Sites are numbered by element in the order of the structure's list, and are given only where an element's atoms differ by 0.05 e or more.", "A Bader charge is not an oxidation state: in a salt it's usually smaller, and in an alloy it also counts how the atoms share the space.", "Our own script averages the atoms' charges, and gives any maximum of the density on a bond between two like atoms of a non-metal or metalloid to those atoms.", "Electrons between the atoms, as in an electride, count as an atom's unless the density has a maximum there.", "The values leave out spin–orbit coupling."], "values": {"mean_charges_e": {"Pt": -0.55, "Cu": 0.27}, "charges_of_unlike_sites_e": {"Cu1": 0.24, "Cu2": 0.31}, "mean_basin_volumes_Å3": {"Pt": 17.2, "Cu": 10.6}}, "structure": {"origin_choice": 2, "cell": {"a": 3.703, "c": 22.484}, "sites": [["Pt", "8e", 0, 0.25, 0.2944], ["Cu", "8e", 0, 0.25, 0.1246], ["Cu", "8e", 0, 0.25, 0.793]], "relaxed_in": "r²SCAN", "starting_structure": "a calculated one from the Alexandria database"}, "ground_state": {"method": "r²SCAN", "program": "our DFT code", "energy_above_hull_meV_per_atom": 8, "magnetic_order": "none"}, "run_times": {"this_property": ["Our DFT code, r²SCAN single point with Bader charges (12 atoms, 675 k-points): 70 s on 4 vCPUs (Intel Xeon)."]}}